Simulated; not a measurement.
{"material": "amorphous SiO₂/largely crystalline HfO₂ with an oxide layer of Ce, at 3.6×10¹⁴ cations/cm²", "family": "thinner and thicker dipole layers between amorphous silica and largely crystalline hafnia", "design": {"dopant": "Ce", "codopant": null, "share": 50, "cations": 4}, "added_cations_1e14_per_cm2": {"Ce": 3.63}, "method": "Learned potentials made this structure. NEP89 quenched the two films, and PET-MAD relaxed them, and then, with every mass set to 25 u, melted the middle of the stack at 5000 K, held it at 3200 K for 4.5 ps, cooled it to 1400 K in 9 ps and then to 100 K, and relaxed it. r²SCAN at 500 eV (PAW, Γ point, dipole correction) then relaxed it for up to 12 steps, towards 0.12 eV/Å. Atoms tagged 0 stayed where the potentials put them, and those tagged 2 moved as one body. The undoped stacks' and crystalline oxides' values were calculated beforehand in the DFT code, with the same PAW files. A threshold shift is the vacuum step of a blank, which is the same stack with a layer of HfO₂, less this stack's. The blank's layer has as many cations as this one. What HSE06 adds to the blank is taken from a blank with eight. No cell was tested for whether bonds still join the silica to the hafnia.", "check_against_measurements": "At this dose the method failed its check. With La, Al and Y, mean shifts from the blank were 0.165 V off, where predicting no shift gives 0.166, though the three came out in the measured order. From the stack with no layer, which wasn't the check's zero, they were 0.05 V off. The measured values were interpolated or scaled from other doses, and the other elements and quantities are unchecked at this one. No measured shift was compared for Ce.", "limits": "There is no silicon channel, gate metal or fixed charge, and the layer was put at the interface by hand. The potentials have no explicit long-range electrostatics. PET-MAD's energies favour large dipoles more than r²SCAN's do, so it probably exaggerates differences between layers. The slab's free faces can set its gap. The melt's height is fixed by an assumed volume for each oxide, which the added thickness mostly repeats.", "note": "This is one small glass. Its step scatters from glass to glass by 0.6 to 1.2 V, depending on the layer, so only the mean of many is a prediction. A state's shares are as the DFT code divides it among the atoms, and another division would give other shares.", "zero_of_the_shifts": "The blank only adds HfO₂ to HfO₂, which should shift nothing, yet its vacuum step lies 0.21 ± 0.05 V from that of the stack with no layer, for an unknown cause. So the zero of these shifts is unsure by about that much, and those from the blank were mostly more negative than the measured ones.", "threshold_shift_of_all_cells_V": {"mean": -0.343, "standard_error": 0.061, "cells": 125, "mean_from_the_stack_with_no_layer": -0.133}, "r2SCAN": {"vacuum_step_hafnia_less_silica_eV": -1.157, "slab_gap_eV": 1.337, "highest_filled_state_shares": {"Si": 0.01, "O": 0.67, "Hf": 0.0, "Ce": 0.32}, "lowest_empty_state_shares": {"Si": 0.0, "O": 0.03, "Hf": 0.0, "Ce": 0.97}, "threshold_shift_V": -0.374, "largest_force_left_eV_per_angstrom": 0.104, "dopants": {"Ce": {"effective_coordination_number": 4.32, "oxygen_bond_angstrom": 2.151, "share_of_its_oxygens_on_Si": 0.53, "share_of_its_oxygens_on_Hf": 0.53}}, "Si_O_Si_bridges": 39, "oxygens_on_one_Si": 18, "O_O_bonds": 0}, "structure_from_the_learned_potentials": {"cell_angstrom": [10.5, 10.5, 28.0], "elements": "Si O O Si O O O O O O O O O O Si O O O O Si O Si O Si O O O Si O O Si O Si Si O O O O O Si O O Si Si Si Si Si O O O O O O Si Si O O O Si Si Si Si O O O O O O Si Si O O O O Hf O O Hf Hf O O Hf O O O O O Hf Hf O O Hf Hf O O Hf O O O O O Hf O O O Hf Hf Hf O O Hf O O O Hf O O O O O O O O Hf O Hf Hf Hf Hf O O O O O O O O Hf Hf Hf Hf O O O O O O Ce O O Ce Ce Ce O O O", "tags": "100111110011010010000000101011011001100100010100000110010011110011111001221221222221111112221121211121212221121212221122112211212111221212221111111111111111", "positions_angstrom": [[5.759, 5.689, 9.959], [6.033, 1.217, 6.423], [3.886, 8.082, 8.739], [3.376, 5.206, 11.984], [0.074, 2.607, 11.774], [1.13, 1.574, 16.895], [7.006, 9.514, 16.345], [6.608, 4.418, 10.517], [4.447, 2.524, 8.15], [1.002, 2.716, 5.386], [3.419, 3.6, 11.914], [1.529, 9.768, 14.735], [8.086, 0.843, 8.109], [1.38, 7.731, 9.811], [3.244, 1.565, 8.679], [6.092, 9.52, 7.955], [3.593, 1.562, 16.731], [9.304, 9.105, 8.158], [6.905, 5.936, 6.152], [1.547, 9.244, 5.99], [5.449, 5.414, 8.402], [9.769, 4.477, 8.619], [0.288, 3.91, 7.519], [2.596, 6.413, 6.113], [6.981, 1.095, 14.18], [10.462, 9.365, 5.711], [7.906, 9.477, 10.24], [6.982, 0.121, 7.125], [10.212, 8.797, 16.333], [4.461, 5.814, 10.916], [2.14, 1.703, 6.001], [8.692, 4.886, 12.025], [6.714, 8.501, 10.756], [4.805, 9.402, 8.926], [7.857, 9.764, 6.057], [8.889, 3.513, 9.544], [9.553, 0.314, 12.565], [8.753, 5.523, 7.929], [1.642, 5.239, 5.515], [3.415, 1.998, 11.838], [5.622, 3.816, 6.25], [9.032, 7.354, 6.094], [8.516, 5.862, 6.365], [7.924, 5.305, 15.884], [4.952, 2.414, 6.599], [9.489, 1.452, 11.428], [9.152, 8.893, 6.522], [4.192, 6.049, 6.094], [2.104, 0.169, 5.449], [2.278, 7.878, 5.408], [9.487, 4.816, 5.504], [3.022, 1.716, 10.268], [8.074, 2.329, 11.58], [5.515, 5.344, 6.766], [2.284, 7.912, 8.49], [5.356, 9.343, 10.449], [2.138, 6.531, 7.668], [2.01, 1.713, 7.637], [8.788, 10.276, 9.149], [1.169, 8.494, 15.672], [0.774, 6.449, 10.649], [8.056, 3.85, 10.923], [3.814, 0.082, 8.517], [1.738, 9.137, 7.593], [0.133, 5.378, 9.653], [9.829, 0.666, 10.02], [6.627, 7.071, 9.962], [4.847, 1.487, 12.471], [5.377, 1.397, 14.042], [0.465, 4.179, 5.928], [3.65, 2.209, 5.652], [4.579, 0.178, 14.848], [7.346, 10.217, 22.547], [2.098, 3.206, 22.565], [6.984, 8.458, 18.189], [2.098, 10.211, 22.553], [4.541, 6.703, 22.614], [3.299, 8.315, 18.645], [5.97, 3.206, 21.073], [9.785, 3.21, 22.611], [7.345, 3.214, 22.541], [0.725, 10.212, 21.081], [9.787, 6.713, 22.605], [4.827, 2.76, 14.806], [8.768, 9.083, 18.503], [1.03, 4.662, 16.792], [3.462, 3.258, 18.51], [4.848, 3.282, 16.828], [7.308, 4.962, 18.532], [2.098, 6.713, 22.563], [4.541, 3.201, 22.609], [0.727, 3.213, 21.09], [2.329, 5.339, 15.071], [10.21, 1.824, 14.786], [10.11, 4.961, 20.796], [5.017, 10.438, 16.849], [2.134, 8.459, 20.601], [0.963, 10.208, 19.001], [6.355, 10.304, 18.88], [2.291, 1.242, 12.762], [7.382, 8.461, 20.596], [8.567, 7.062, 12.925], [10.108, 8.462, 20.79], [6.347, 6.682, 19.006], [2.137, 4.964, 20.608], [8.64, 8.462, 22.178], [3.39, 1.454, 22.186], [7.486, 1.614, 18.436], [2.038, 8.437, 17.083], [7.384, 4.969, 20.592], [2.368, 1.472, 18.482], [4.541, 10.204, 22.611], [3.502, 6.414, 18.789], [9.787, 10.212, 22.604], [8.637, 1.461, 22.175], [7.381, 1.462, 20.589], [0.763, 6.757, 18.973], [1.504, 3.736, 14.24], [10.109, 1.464, 20.791], [4.854, 1.454, 20.79], [3.664, 10.388, 18.541], [7.032, 8.074, 12.267], [4.859, 4.958, 20.798], [3.39, 8.453, 22.187], [6.131, 3.293, 18.872], [2.255, 4.908, 18.416], [8.637, 4.961, 22.178], [0.08, 8.556, 18.32], [5.971, 10.207, 21.079], [6.155, 1.624, 16.962], [7.844, 6.054, 14.483], [10.224, 7.18, 11.666], [2.134, 1.466, 20.601], [4.857, 8.455, 20.796], [0.888, 3.168, 18.944], [7.347, 6.712, 22.557], [8.258, 6.246, 17.189], [0.728, 6.712, 21.086], [5.976, 6.708, 21.084], [3.393, 4.954, 22.191], [10.201, 3.023, 17.142], [3.542, 5.65, 13.518], [8.688, 3.436, 18.471], [8.91, 1.27, 17.1], [3.603, 4.884, 16.514], [6.57, 4.561, 16.543], [4.938, 8.471, 17.48], [2.167, 1.448, 14.916], [1.9, 5.696, 11.505], [9.042, 4.116, 15.708], [0.794, 9.343, 12.453], [8.564, 10.456, 15.122], [9.934, 3.494, 13.59], [2.458, 8.759, 12.123], [9.396, 8.561, 13.836], [1.353, 7.088, 14.914]]}, "structure_after_r2SCAN": {"cell_angstrom": [10.5, 10.5, 28.0], "elements": "Si O O Si O O O O O O O O O O Si O O O O Si O Si O Si O O O Si O O Si O Si Si O O O O O Si O O Si Si Si Si Si O O O O O O Si Si O O O Si Si Si Si O O O O O O Si Si O O O O Hf O O Hf Hf O O Hf O O O O O Hf Hf O O Hf Hf O O Hf O O O O O Hf O O O Hf Hf Hf O O Hf O O O Hf O O O O O O O O Hf O Hf Hf Hf Hf O O O O O O O O Hf Hf Hf Hf O O O O O O Ce O O Ce Ce Ce O O O", "tags": "100111110011010010000000101011011001100100010100000110010011110011111001221221222221111112221121211121212221121212221122112211212111221212221111111111111111", "positions_angstrom": [[5.794, 5.71, 9.943], [6.033, 1.217, 6.423], [3.886, 8.082, 8.739], [3.431, 5.247, 11.941], [0.108, 2.6, 11.7], [1.282, 1.654, 16.838], [7.168, 9.616, 16.272], [6.639, 4.451, 10.531], [4.447, 2.524, 8.15], [1.002, 2.716, 5.386], [3.505, 3.641, 11.867], [1.622, 9.848, 14.648], [8.086, 0.843, 8.109], [1.392, 7.737, 9.818], [3.244, 1.565, 8.679], [6.092, 9.52, 7.955], [3.746, 1.64, 16.669], [9.304, 9.105, 8.158], [6.905, 5.936, 6.152], [1.547, 9.244, 5.99], [5.449, 5.414, 8.402], [9.769, 4.477, 8.619], [0.288, 3.91, 7.519], [2.596, 6.413, 6.113], [7.094, 1.147, 14.101], [10.462, 9.365, 5.711], [7.9, 9.494, 10.238], [6.982, 0.121, 7.125], [10.371, 8.865, 16.277], [4.48, 5.867, 10.863], [2.14, 1.703, 6.001], [8.756, 4.862, 12.011], [6.709, 8.518, 10.75], [4.805, 9.402, 8.926], [7.857, 9.764, 6.057], [8.891, 3.504, 9.525], [9.58, 0.367, 12.623], [8.753, 5.523, 7.929], [1.642, 5.239, 5.515], [3.497, 2.042, 11.8], [5.622, 3.816, 6.25], [9.032, 7.354, 6.094], [8.516, 5.862, 6.365], [8.081, 5.349, 15.818], [4.952, 2.414, 6.599], [9.494, 1.449, 11.439], [9.152, 8.893, 6.522], [4.192, 6.049, 6.094], [2.104, 0.169, 5.449], [2.278, 7.878, 5.408], [9.487, 4.816, 5.504], [3.04, 1.735, 10.26], [8.081, 2.316, 11.537], [5.515, 5.344, 6.766], [2.284, 7.912, 8.49], [5.35, 9.352, 10.45], [2.138, 6.531, 7.668], [2.01, 1.713, 7.637], [8.79, 10.278, 9.148], [1.325, 8.577, 15.614], [0.795, 6.448, 10.643], [8.081, 3.846, 10.916], [3.814, 0.082, 8.517], [1.738, 9.137, 7.593], [0.133, 5.386, 9.655], [9.838, 0.632, 10.044], [6.661, 7.093, 9.947], [4.936, 1.534, 12.409], [5.496, 1.452, 13.97], [0.465, 4.179, 5.928], [3.65, 2.209, 5.652], [4.702, 0.24, 14.786], [7.545, 10.316, 22.481], [2.297, 3.304, 22.498], [7.156, 8.551, 18.127], [2.298, 10.309, 22.486], [4.741, 6.801, 22.547], [3.482, 8.408, 18.587], [6.17, 3.305, 21.007], [9.985, 3.308, 22.544], [7.545, 3.312, 22.474], [0.925, 10.31, 21.014], [9.986, 6.812, 22.538], [4.971, 2.82, 14.74], [8.94, 9.196, 18.418], [1.196, 4.754, 16.732], [3.641, 3.349, 18.44], [5.014, 3.362, 16.771], [7.489, 5.047, 18.474], [2.297, 6.812, 22.497], [4.741, 3.299, 22.542], [0.927, 3.311, 21.023], [2.485, 5.429, 15.038], [10.39, 1.909, 14.705], [10.31, 5.059, 20.729], [5.189, 10.524, 16.785], [2.334, 8.557, 20.534], [1.146, 10.305, 18.93], [6.536, 10.4, 18.811], [2.381, 1.287, 12.731], [7.582, 8.559, 20.529], [8.602, 7.123, 12.888], [10.308, 8.561, 20.723], [6.542, 6.774, 18.938], [2.336, 5.062, 20.541], [8.84, 8.56, 22.111], [3.589, 1.552, 22.12], [7.662, 1.697, 18.36], [2.218, 8.547, 17.005], [7.583, 5.067, 20.525], [2.543, 1.556, 18.422], [4.74, 10.302, 22.545], [3.686, 6.508, 18.712], [9.986, 10.31, 22.537], [8.836, 1.56, 22.108], [7.58, 1.56, 20.523], [0.952, 6.857, 18.902], [1.706, 3.785, 14.226], [10.309, 1.563, 20.724], [5.054, 1.553, 20.723], [3.85, 10.483, 18.487], [7.04, 8.106, 12.262], [5.059, 5.056, 20.732], [3.589, 8.551, 22.12], [6.314, 3.386, 18.804], [2.438, 5.008, 18.356], [8.837, 5.059, 22.112], [0.25, 8.655, 18.265], [6.171, 10.305, 21.012], [6.316, 1.707, 16.902], [7.933, 6.087, 14.423], [10.272, 7.193, 11.674], [2.333, 1.564, 20.535], [5.057, 8.553, 20.729], [1.07, 3.256, 18.875], [7.547, 6.811, 22.49], [8.446, 6.291, 17.109], [0.928, 6.81, 21.02], [6.176, 6.806, 21.017], [3.592, 5.053, 22.125], [10.37, 3.115, 17.09], [3.648, 5.717, 13.456], [8.867, 3.52, 18.408], [9.074, 1.376, 17.011], [3.78, 4.971, 16.439], [6.741, 4.613, 16.48], [5.12, 8.564, 17.43], [2.307, 1.522, 14.878], [1.921, 5.683, 11.495], [9.217, 4.181, 15.617], [0.934, 9.371, 12.393], [8.727, 10.506, 15.008], [10.139, 3.58, 13.514], [2.578, 8.746, 12.093], [9.41, 8.6, 13.824], [1.49, 7.17, 14.853]]}, "run_times": ["melt and quench of 2 cells with the learned potential PET-MAD, 64 runs (156 atoms): 2,606 to 5,207 s each on 4 vCPUs (AMD EPYC, Intel Xeon).", "r²SCAN relaxation, 128 runs (156 atoms): 310 to 4,120 s each on 16 vCPUs (AMD EPYC, Intel Xeon).", "HSE06 single point, 4 runs (156 atoms): 414 to 1,351 s each on 16 vCPUs (AMD EPYC)."]}